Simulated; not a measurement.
{"formula": "ZnAl2S4", "space_group": "Fd-3m", "property": "point defect", "of": {"defect": "Si on Al's site"}, "method": {"name": "DD-RSH-CAM supercell at one k-point, with the atoms held where r²SCAN left them after a search in PBEsol, and corrected for its size", "program": "VASP 6.6.1, with our DFT code for the band gap and the permittivities, and pydefect 0.10.1 for the correction", "known_error": "Seventeen donors' levels were 0.19 eV from measured ones on average, but the six deeper than 0.1 eV were 0.4 off and the worst 1.7."}, "notes": ["Charges from +1 to −1 were calculated, in a supercell of 56 atoms whose images lie 10.0 Å apart. There, at one mean-value k-point, away from Γ, VASP relaxed eight defect structures with PBEsol, and then, with r²SCAN, the best at each charge that the defect held. A relaxation stops, often at its first step in the second functional, once it is predicted to gain under 4 meV more in the first or 8 meV in the second, and that gain is counted. One that runs out of steps may have up to 50 meV left. The size correction (after Kumagai and Oba) uses a static permittivity of 10.6.", "Only the nearest neighbours are listed, so longer bonds may be left out.", "The remaining notes are on the crystal's structure and ground state.", "The gap in r²SCAN is typically 20 to 30% too narrow, by our tests."], "values": {"host_band_gap_eV": 3.86, "stable_charges": [1, 0, -1], "transition_levels": [{"charges": "+1/0", "above_valence_band_eV": 2.89, "below_conduction_band_eV": 0.96}, {"charges": "0/-1", "above_valence_band_eV": 3.16, "below_conduction_band_eV": 0.7}]}, "structure": {"origin_choice": 2, "cell": {"a": 10.017}, "sites": [["Zn", "8a", 0.125, 0.125, 0.125], ["Al", "16d", 0.5, 0.5, 0.5], ["S", "32e", 0.2593, 0.2593, 0.2593]], "relaxed_in": "r²SCAN", "starting_structure": "a measured one from the Crystallography Open Database"}, "ground_state": {"method": "r²SCAN", "program": "our DFT code", "energy_above_hull_meV_per_atom": 0, "magnetic_order": "none"}, "notes_on_the_results": {"notes": ["VASP then ran DD-RSH-CAM on three of the defect's structures and on the perfect cell, with the atoms held. Those are the states that were stable in r²SCAN or might become so, and the hybrid hasn't tested any other charge. The valence-band top is the perfect cell's highest level, moved by r²SCAN's step from its k-point to the true top, and the gap of 3.9 eV is DD-RSH-CAM's by our DFT code. DD-RSH-CAM's share of exact exchange falls from 100% at short range to 17% at long range, which is the inverse of the crystal's electronic permittivity, and is half way between at 0.4 Å.", "As the Fermi level rises through the gap, the defect's charge goes from +1 to 0, then −1. (+1/0) lies 2.89 eV above the valence-band top and 0.96 eV below the conduction-band bottom. (0/−1) lies 3.16 eV above the valence-band top and 0.70 eV below the conduction-band bottom.", "Counting from the valence-band top, the study from r²SCAN's energies, in HSE06's gap of 3.4 eV, has (+1/0) at 2.60 eV; (0/−1) at 2.93 eV. That puts (+1/0) 0.83 eV and (0/−1) 0.50 eV below HSE06's conduction-band bottom.", "At a charge of +1, it has 6 S at 2.34 Å, where Al had 6 S at 2.41 Å. At a charge of 0, with one unpaired electron and 42% of the atoms' spin on one Si, it has 6 S at 2.41 Å, where Al had 6 S at 2.41 Å. At a charge of −1, it has 6 S at 2.53 Å, where Al had 6 S at 2.41 Å."]}, "run_times": {"this_property": ["Our DFT code, r²SCAN DFPT permittivity and Born charges with their ground state (14 atoms, 4×4×4 k-mesh, further k-points of its own for the field's response): 13 s on 16 vCPUs (AMD EPYC).", "Our DFT code, RPA@r²SCAN dielectric matrix at one q-point with its ground state (14 atoms, 4 k-points, 1,048 empty bands, 150 eV screening cutoff): 24 s on 16 vCPUs (AMD EPYC).", "Our DFT code, DD-RSH-CAM single point (14 atoms, 4×4×4 k-mesh): 21 s on 16 vCPUs (AMD EPYC).", "Our DFT code, DD-RSH-CAM's screened stand-in single point with band energies (14 atoms, 4×4×4 k-mesh, bands at 1 k-point): 42 s on 16 vCPUs (AMD EPYC).", "Our DFT code, r²SCAN single point (14 atoms, 4×4×4 k-mesh): 5 s on 4 vCPUs (Intel Xeon).", "Our DFT code, HSE06 single point with band energies (14 atoms, 4×4×4 k-mesh, bands at 1 k-point): 45 s on 16 vCPUs (Intel Xeon).", "Our DFT code, r²SCAN single point with band energies (14 atoms, 4×4×4 k-mesh, bands at 4 k-points): 5 s on 4 vCPUs (Intel Xeon).", "Our DFT code, r²SCAN DFPT Γ-point phonons, permittivity and Born charges with their ground state (14 atoms, 4×4×4 k-mesh, further k-points of its own for the field's response): 23 s on 16 vCPUs (Intel Xeon).", "pydefect, finite-size charge corrections, 10 runs: 2 to 4 s each on 4 vCPUs, summing to 31 s.", "Its runs, timed or not, include those on the perfect crystal, and the semilocal search for the defect's structures."]}}